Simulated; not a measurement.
{"formula": "PBr7", "space_group": "Pnma", "property": "surface energy and band edges", "of": {"face": "(1 1 0)", "termination": "half a plane of Br, with half a plane of Br at 0.13 Å, Br at 0.57 Å, Br at 0.72 Å, half a plane of Br at 0.93 Å, half a plane of Br at 1.01 Å and P at 1.17 Å beneath it as cut"}, "method": {"name": "r²SCAN+rVV10 on a slab, with HSE06 for the band edges that are marked so", "program": "dft", "known_error": "In our tests on ten faces, ionisation energies were on average 0.4 eV off in HSE06 and 0.8 in r²SCAN, and up to 1.1 and 1.7 too low (MgO), and seven faces' affinities 0.3 and 0.4 eV off on average, and up to 0.9 and 1.2; the surface energy is untested."}, "notes": ["The band edges are the crystal's own, and leave out the face's states in the gap.", "Layers, chains or molecules can stay where they began, with forces under the limit, so the outer atoms' moves are unsure.", "The cut isn't flat, but goes round some atoms.", "The cut breaks 2.3 Br–Br (3.07 Å) bonds per nm², for the two new faces together.", "The slab is bare and stoichiometric. A learned potential (PET-OMat) chose its cut, and r²SCAN+rVV10 relaxed it from the crystal's own positions, with its middle held. A reconstruction may have been missed.", "The remaining notes are on the crystal's structure and ground state.", "The gap of a halide in r²SCAN+rVV10 is typically 25 to 35% too narrow, by our tests."], "structure": {"cell": {"a": 9.432, "b": 7.595, "c": 14.328}, "sites": [["P", "4c", 0.1124, 0.25, 0.153], ["Br", "4c", 0.0708, 0.25, 0.3017], ["Br", "4c", 0.065, 0.25, 0.5232], ["Br", "4c", 0.0848, 0.25, 0.7985], ["Br", "4c", 0.3121, 0.25, 0.8766], ["Br", "4c", 0.4137, 0.25, 0.4223], ["Br", "8d", 0.2369, 0.0226, 0.1133]], "relaxed_in": "r²SCAN+rVV10", "starting_structure": "a measured one from the Crystallography Open Database", "slab": {"atoms": 96, "thickness_A": 17.7, "surface_cell": {"a": 12.11, "b": 14.33, "gamma": 90.0}}}, "values": {"surface_energy_J_per_m2": 0.17, "ionisation_energy_eV": 6.51, "electron_affinity_eV": 4.78, "ionisation_energy_hse06_eV": 6.92, "electron_affinity_hse06_eV": 4.51, "gap_at_face_eV": 1.36, "filled_surface_states_above_valence_top_eV": 0.36, "tensile_surface_stress_averaged_over_directions_N_per_m": 0.2, "outer_atoms_move_out_from_slab_middle_A": {"Br": -0.15}}, "ground_state": {"method": "r²SCAN+rVV10", "program": "dft", "energy_above_hull_meV_per_atom": 0, "magnetic_order": "none"}, "notes_on_the_results": {"notes": ["Another cut of this face gives 0.16 J/m².", "The remaining notes are on the crystal's structure and ground state.", "Its volume ends 6% smaller than in the measured structure from which it began. The calculation leaves out thermal and zero-point expansion."]}, "run_times": {"this_property": ["The learned potential PET-OMat, first guess at the structure, which DFT may not use (32 atoms): 16 s on 4 vCPUs (AMD EPYC).", "The learned potential PET-OMat, screening and relaxations of candidate slabs, 3 runs (at most 128 atoms): from 2.4 min (1 face) to 13 min (14 faces) on 16 vCPUs, summing to 19 min.", "r²SCAN+rVV10 relaxation in a fixed cell, 11 runs (cell with vacuum): from 38 s (96 atoms, 2 k-points, 8 steps) to 2.9 min (64 atoms, 2 k-points, 26 steps) on 16 vCPUs (AMD EPYC), summing to 16 min.", "r²SCAN+rVV10 single point, 20 runs: from 8 s (32 atoms, 20 k-points) to 59 s (96 atoms, 6 k-points, cell with vacuum) on 16 vCPUs, summing to 9.7 min.", "r²SCAN+rVV10 single point with band energies, 6 runs: from 9 s (32 atoms, 12 k-points, bands at 1 k-point) to 3.1 min (96 atoms, 4 k-points, bands at 12 k-points, cell with vacuum) on 16 vCPUs, summing to 11 min.", "r²SCAN+rVV10 single point with band energies (32 atoms, 8 k-points, bands at 1 k-point): 19 s on 4 vCPUs (AMD EPYC).", "HSE06 single point with band energies (32 atoms, 4 k-points, bands at 2 k-points): 21 s on 32 vCPUs (AMD EPYC).", "HSE06 single point, 5 runs (64 atoms, cell with vacuum): from 58 s (1 k-point) to 92 s (2 k-points) on 16 vCPUs (AMD EPYC), summing to 6.2 min.", "Together these used 17 vCPU-hours.", "These runs were for 6 cuts of its faces together."]}}